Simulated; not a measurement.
{"formula": "Pd9Pt2Bi", "space_group": "P4/mmm", "property": "plasma frequency and Fermi velocity", "method": {"name": "r²SCAN", "program": "The DFT code and BoltzTraP2 26.3.1", "known_error": "In our tests on 28 metals, its plasma frequencies missed the measured ones by 13% in the median and were mostly too high, most of all in the magnets Fe and FeSn, at 1.7 and 2.6 times the measured."}, "notes": ["BoltzTraP2 interpolated the bands from 4760 irreducible k-points. The sums over the Fermi surface are at 300 K, without spin–orbit coupling. The plasma frequency is Drude's, unscreened. All electrons are taken to have one mean free path λ, which isn't calculated. Correlations that make electrons heavier are left out.", "These are the figures of the magnetic order that is given, and can change much with that order.", "The remaining notes are on the crystal's structure and ground state.", "The magnetic orders were compared without spin–orbit coupling, which is strong on Pt, and can change which is lowest."], "caution": "The crystal's structure or ground state is in some doubt; see the notes after the results.", "values": {"plasma_frequency_eV": 3.13, "rms_fermi_velocity_1e5_m_per_s": 2.43, "resistivity_times_mean_free_path_1e-16_ohm_m2": 15.2, "lowest_plasma_frequency_eV": 2.56, "highest_plasma_frequency_eV": 3.38, "resistivity_times_mean_free_path_along_best_axis_1e-16_ohm_m2": 13.2, "resistivity_times_mean_free_path_along_worst_axis_1e-16_ohm_m2": 21.8, "spin_polarisation_of_current_percent": -6}, "structure": {"cell": {"a": 4.006, "c": 11.743}, "sites": [["Pd", "1a", 0, 0, 0], ["Pd", "2e", 0, 0.5, 0.5], ["Pd", "2g", 0, 0, 0.3375], ["Pd", "4i", 0, 0.5, 0.1756], ["Pt", "2h", 0.5, 0.5, 0.3419], ["Bi", "1c", 0.5, 0.5, 0]], "relaxed_in": "r²SCAN", "starting_structure": "a calculated one from the Alexandria database"}, "ground_state": {"method": "r²SCAN", "program": "dft", "energy_above_hull_meV_per_atom": 26, "magnetic_order": "ferromagnetic", "kind_of_order_is_decided_in_this_method": false}, "notes_on_the_results": {"notes": ["The plasma frequency is 3.38 eV in the ab plane and 2.56 along c, with a root mean square of 3.13.", "The resistivity times λ is 13.2 × 10⁻¹⁶ Ω m² in the ab plane and 21.8 along c, with a harmonic mean of 15.2.", "The mean plasma frequency is 2.15 eV for the majority spin and 2.28 eV for the minority spin, which add in squares. In these sums the two spins have 0.29 and 0.70 states per eV and atom, with root-mean-square velocities of 3.09 and 2.10 × 10⁵ m/s. With one relaxation time, the current's spin polarisation is 6%, in favour of the minority spin.", "The remaining notes are on the crystal's structure and ground state.", "The magnetic order is undecided, since the lowest states are too close to rank with confidence. DFT often gives a metal weak moments that the real one lacks, so this one's may not be real.", "Spin–orbit coupling takes the ground state's density of states at the Fermi level from 1.00 to 1.24 per eV per atom. So large a change may come from a sharp peak, and is then unreliable.", "Spin–orbit coupling takes the ground state's largest spin moment from 0.38 to 0.14 μB."]}, "run_times": {"this_property": ["r²SCAN single point with band energies, 29 runs (12 atoms, 576 k-points, spin-polarised): from 22 s (bands at 115 k-points) to 93 s (bands at 340 k-points) on 16 vCPUs, summing to 25 min.", "BoltzTraP2, band interpolation and Boltzmann transport, 5 runs (12 atoms): from 8 s (26 bands, 50 irreducible k-points) to 31 s (27 bands, 1,734 irreducible k-points) on 4 vCPUs (Intel Xeon), summing to 70 s.", "BoltzTraP2, band interpolation and Boltzmann transport (12 atoms, 27 bands, 4,760 irreducible k-points): 2.5 min on 32 vCPUs (AMD EPYC).", "Together these used 8.0 vCPU-hours."]}}